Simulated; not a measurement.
{"material": "amorphous Hf₀.₉La₀.₁O₁.₉₅ on 4H-SiC", "family": "amorphous insulators on GaN and silicon carbide", "design": {"channel": "4H-SiC", "host": "Hf", "guest": "La", "share": 0.1, "nitrogen": 0}, "what": "one periodic stack of amorphous Hf₀.₉La₀.₁O₁.₉₅ and 4H-SiC(0001), with two interfaces", "formula": "Hf32La4C120H24O82Si120", "method": "Quenched from the melt with the learned potential PET-MAD, and partly relaxed in r²SCAN with the channel's inner planes held. The barriers use this stack's line-up, HSE06 edges for the channel, and dielectric-dependent PBE0 edges for the vibrating glass. The channel is two mirrored halves, whose backs are capped with hydrogen and face each other across a gap.", "check_against_measurements": {"summary": "Barriers for holes were compared with 18 photoemission values from three groups, mostly of simple oxides on GaN. A change of insulator within one group's values was 0.63 eV off, against 1.03 eV for predicting no change, but among the metal oxides alone it was hardly better than predicting no change. Barriers for electrons failed the same check (1.6 eV off, no better than no change), and oxynitrides, the interface's own dipole and the other properties are unchecked.", "properties": {"barrier for holes": {"bar": "missed, with an error in a change of 0.63 eV, where 0.5 was allowed and predicting no change gives 1.03", "least_change_taken_as_resolved": "0.65 eV"}}, "failed": {"barrier for electrons": "an error in a change of 1.63 eV, against a bar of 0.50 and 1.60 for predicting no change"}}, "known_limit": "Against 12 measured cases on GaN and SiC, ten of this method's conduction edges were within about 0.8 eV, as often high as low. MgO's was about 3 eV too low, and that of an oxide of Al and Ti 1.5 eV too high. So a change in the barrier for electrons between insulators was no better than predicting none.", "caveats": ["By our own rule, a cell is partly crystallised if its cations' strongest Bragg peak is over half a perfect crystal's. Glassy ones have 0.15 to 0.4 of it, and some lie between.", "The hybrid's gaps of these glasses can miss those of real films by about 2 eV either way. Silica's is 9.9 eV against a measured 8.9 (Afanas'ev and Stesmans, 2000), and MgO's barriers on GaN are 2.3 eV for holes and 0.1 for electrons, against a measured 1.2 and 2.8 (Supardan and colleagues, 2019)."], "against_photoemission": "This very pair wasn't compared. In the check's HfO₂ on 4H-SiC, the insulator's conduction edge over the channel's valence edge is 0.23 eV above one group's measured value, and the barrier for holes is 0.57 eV above one group's measured value. This design may miss by another amount.", "quench_ps": 13.8, "partly_crystallised": false, "strongest_bragg_peak_of_the_cations": 0.253, "barriers_ev": {"electrons": 0.976, "holes": 1.964}, "r2scan_gap_at_one_k_point_ev": 2.976, "largest_force_left_ev_angstrom": 0.221, "structure_from_learned_potential": {"lattice_angstrom": [[9.228, 5.328, 0.0], [-9.228, 5.328, 0.0], [0.0, 0.0, 46.148]], "sites_fractional": [["Si", 0.9969, 0.4952, 0.5956], ["Si", 0.165, 0.8328, 0.593], ["Si", 0.9996, 0.0077, 0.594], ["Si", 0.1751, 0.3421, 0.5948], ["Si", 0.3354, 0.6708, 0.5939], ["Si", 0.3343, 0.1705, 0.5942], ["Si", 0.5001, 0.5027, 0.5946], ["Si", 0.6685, 0.8322, 0.5938], ["Si", 0.4942, 0.0017, 0.5943], ["Si", 0.6652, 0.3382, 0.5951], ["Si", 0.8378, 0.6723, 0.5948], ["Si", 0.8182, 0.1571, 0.594], ["C", 0.1643, 0.6641, 0.5809], ["C", 0.3308, 0.0017, 0.5802], ["C", 0.1688, 0.1721, 0.581], ["C", 0.3364, 0.5053, 0.5799], ["C", 0.5025, 0.8379, 0.5808], ["C", 0.4991, 0.3363, 0.5804], ["C", 0.668, 0.6667, 0.5809], ["C", 0.8303, 0.9992, 0.5796], ["C", 0.6606, 0.1689, 0.5805], ["C", 0.8346, 0.5028, 0.5814], ["C", 0.0009, 0.8389, 0.5803], ["C", 0.9966, 0.3274, 0.5825], ["Si", 0.1658, 0.6656, 0.5396], ["Si", 0.3331, 0.0006, 0.5393], ["Si", 0.1671, 0.1678, 0.5396], ["Si", 0.3339, 0.5007, 0.5393], ["Si", 0.5007, 0.8343, 0.5396], ["Si", 0.4998, 0.3339, 0.5396], ["Si", 0.6668, 0.6664, 0.5396], ["Si", 0.8327, 0.9998, 0.5391], ["Si", 0.6654, 0.1671, 0.5395], ["Si", 0.8337, 0.5006, 0.54], ["Si", 0.9999, 0.8343, 0.5394], ["Si", 0.9993, 0.332, 0.5402], ["C", 0.1667, 0.5, 0.5257], ["C", 0.3333, 0.8333, 0.5257], ["C", 0.1667, 1.0, 0.5257], ["C", 0.3333, 0.3333, 0.5257], ["C", 0.5, 0.6667, 0.5257], ["C", 0.5, 0.1667, 0.5257], ["C", 0.6667, 0.5, 0.5257], ["C", 0.8333, 0.8333, 0.5257], ["C", 0.6667, 1.0, 0.5257], ["C", 0.8333, 0.3333, 0.5257], ["C", 0.0, 0.6667, 0.5257], ["C", 0.0, 0.1667, 0.5257], ["Si", 0.1667, 0.5, 0.4847], ["Si", 0.3333, 0.8333, 0.4847], ["Si", 0.1667, 1.0, 0.4847], ["Si", 0.3333, 0.3333, 0.4847], ["Si", 0.5, 0.6667, 0.4847], ["Si", 0.5, 0.1667, 0.4847], ["Si", 0.6667, 0.5, 0.4847], ["Si", 0.8333, 0.8333, 0.4847], ["Si", 0.6667, 1.0, 0.4847], ["Si", 0.8333, 0.3333, 0.4847], ["Si", 0.0, 0.6667, 0.4847], ["Si", 0.0, 0.1667, 0.4847], ["C", 0.1667, 0.6667, 0.471], ["C", 0.3333, 0.0, 0.471], ["C", 0.1667, 0.1667, 0.471], ["C", 0.3333, 0.5, 0.471], ["C", 0.5, 0.8333, 0.471], ["C", 0.5, 0.3333, 0.471], ["C", 0.6667, 0.6667, 0.471], ["C", 0.8333, 0.0, 0.471], ["C", 0.6667, 0.1667, 0.471], ["C", 0.8333, 0.5, 0.471], ["C", 0.0, 0.8333, 0.471], ["C", 0.0, 0.3333, 0.471], ["Si", 0.1667, 0.6667, 0.4301], ["Si", 0.3333, 0.0, 0.4301], ["Si", 0.1667, 0.1667, 0.4301], ["Si", 0.3333, 0.5, 0.4301], ["Si", 0.5, 0.8333, 0.4301], ["Si", 0.5, 0.3333, 0.4301], ["Si", 0.6667, 0.6667, 0.4301], ["Si", 0.8333, 0.0, 0.4301], ["Si", 0.6667, 0.1667, 0.4301], ["Si", 0.8333, 0.5, 0.4301], ["Si", 0.0, 0.8333, 0.4301], ["Si", 0.0, 0.3333, 0.4301], ["C", 1.0, 0.5, 0.4166], ["C", 0.1667, 0.8333, 0.4166], ["C", 0.0, 0.0, 0.4166], ["C", 0.1667, 0.3333, 0.4166], ["C", 0.3333, 0.6667, 0.4166], ["C", 0.3333, 0.1667, 0.4166], ["C", 0.5, 0.5, 0.4166], ["C", 0.6667, 0.8333, 0.4166], ["C", 0.5, 1.0, 0.4166], ["C", 0.6667, 0.3333, 0.4166], ["C", 0.8333, 0.6667, 0.4166], ["C", 0.8333, 0.1667, 0.4166], ["Si", 1.0, 0.5, 0.3756], ["Si", 0.1667, 0.8333, 0.3756], ["Si", 0.0, 0.0, 0.3756], ["Si", 0.1667, 0.3333, 0.3756], ["Si", 0.3333, 0.6667, 0.3756], ["Si", 0.3333, 0.1667, 0.3756], ["Si", 0.5, 0.5, 0.3756], ["Si", 0.6667, 0.8333, 0.3756], ["Si", 0.5, 1.0, 0.3756], ["Si", 0.6667, 0.3333, 0.3756], ["Si", 0.8333, 0.6667, 0.3756], ["Si", 0.8333, 0.1667, 0.3756], ["C", 0.1667, 0.6667, 0.3619], ["C", 0.3333, 0.0, 0.3619], ["C", 0.1667, 0.1667, 0.3619], ["C", 0.3333, 0.5, 0.3619], ["C", 0.5, 0.8333, 0.3619], ["C", 0.5, 0.3333, 0.3619], ["C", 0.6667, 0.6667, 0.3619], ["C", 0.8333, 0.0, 0.3619], ["C", 0.6667, 0.1667, 0.3619], ["C", 0.8333, 0.5, 0.3619], ["C", 0.0, 0.8333, 0.3619], ["C", 0.0, 0.3333, 0.3619], ["H", 0.1667, 0.6667, 0.3387], ["H", 0.3333, 0.0, 0.3387], ["H", 0.1667, 0.1667, 0.3387], ["H", 0.3333, 0.5, 0.3387], ["H", 0.5, 0.8333, 0.3387], ["H", 0.5, 0.3333, 0.3387], ["H", 0.6667, 0.6667, 0.3387], ["H", 0.8333, 0.0, 0.3387], ["H", 0.6667, 0.1667, 0.3387], ["H", 0.8333, 0.5, 0.3387], ["H", 0.0, 0.8333, 0.3387], ["H", 0.0, 0.3333, 0.3387], ["Si", 0.9981, 0.5024, 0.9993], ["Si", 0.1645, 0.8384, 0.9996], ["Si", 0.9964, 0.0037, 0.0026], ["Si", 0.1667, 0.3372, 0.998], ["Si", 0.3307, 0.6707, 0.9977], ["Si", 0.3339, 0.1694, 0.9998], ["Si", 0.4981, 0.5025, 0.0008], ["Si", 0.663, 0.8323, 0.0018], ["Si", 0.5, 0.0046, 0.9989], ["Si", 0.6677, 0.338, 0.0017], ["Si", 0.8306, 0.6666, 0.0002], ["Si", 0.8317, 0.1658, 0.001], ["C", 0.1639, 0.67, 0.0125], ["C", 0.3327, 0.0026, 0.0131], ["C", 0.1677, 0.1712, 0.0131], ["C", 0.3304, 0.503, 0.0128], ["C", 0.4968, 0.8361, 0.013], ["C", 0.4983, 0.3346, 0.0139], ["C", 0.6651, 0.6666, 0.0142], ["C", 0.8301, 0.0009, 0.0152], ["C", 0.6665, 0.1688, 0.0136], ["C", 0.8344, 0.5027, 0.0142], ["C", 0.9976, 0.8354, 0.0136], ["C", 0.9998, 0.3352, 0.0126], ["Si", 0.1663, 0.6673, 0.0539], ["Si", 0.3333, 0.0003, 0.0543], ["Si", 0.1675, 0.1683, 0.0544], ["Si", 0.3324, 0.5006, 0.054], ["Si", 0.4987, 0.8336, 0.0541], ["Si", 0.4993, 0.3333, 0.0547], ["Si", 0.6664, 0.6664, 0.0549], ["Si", 0.8326, 0.0002, 0.0554], ["Si", 0.6665, 0.1666, 0.0546], ["Si", 0.834, 0.5006, 0.0548], ["Si", 0.9996, 0.8333, 0.0547], ["Si", 0.0005, 0.334, 0.0542], ["C", 0.1667, 0.5, 0.0681], ["C", 0.3333, 0.8333, 0.0681], ["C", 0.1667, 1.0, 0.0681], ["C", 0.3333, 0.3333, 0.0681], ["C", 0.5, 0.6667, 0.0681], ["C", 0.5, 0.1667, 0.0681], ["C", 0.6667, 0.5, 0.0681], ["C", 0.8333, 0.8333, 0.0681], ["C", 0.6667, 1.0, 0.0681], ["C", 0.8333, 0.3333, 0.0681], ["C", 0.0, 0.6667, 0.0681], ["C", 0.0, 0.1667, 0.0681], ["Si", 0.1667, 0.5, 0.1091], ["Si", 0.3333, 0.8333, 0.1091], ["Si", 0.1667, 1.0, 0.1091], ["Si", 0.3333, 0.3333, 0.1091], ["Si", 0.5, 0.6667, 0.1091], ["Si", 0.5, 0.1667, 0.1091], ["Si", 0.6667, 0.5, 0.1091], ["Si", 0.8333, 0.8333, 0.1091], ["Si", 0.6667, 1.0, 0.1091], ["Si", 0.8333, 0.3333, 0.1091], ["Si", 0.0, 0.6667, 0.1091], ["Si", 0.0, 0.1667, 0.1091], ["C", 0.1667, 0.6667, 0.1228], ["C", 0.3333, 0.0, 0.1228], ["C", 0.1667, 0.1667, 0.1228], ["C", 0.3333, 0.5, 0.1228], ["C", 0.5, 0.8333, 0.1228], ["C", 0.5, 0.3333, 0.1228], ["C", 0.6667, 0.6667, 0.1228], ["C", 0.8333, 0.0, 0.1228], ["C", 0.6667, 0.1667, 0.1228], ["C", 0.8333, 0.5, 0.1228], ["C", 0.0, 0.8333, 0.1228], ["C", 0.0, 0.3333, 0.1228], ["Si", 0.1667, 0.6667, 0.1637], ["Si", 0.3333, 0.0, 0.1637], ["Si", 0.1667, 0.1667, 0.1637], ["Si", 0.3333, 0.5, 0.1637], ["Si", 0.5, 0.8333, 0.1637], ["Si", 0.5, 0.3333, 0.1637], ["Si", 0.6667, 0.6667, 0.1637], ["Si", 0.8333, 0.0, 0.1637], ["Si", 0.6667, 0.1667, 0.1637], ["Si", 0.8333, 0.5, 0.1637], ["Si", 0.0, 0.8333, 0.1637], ["Si", 0.0, 0.3333, 0.1637], ["C", 1.0, 0.5, 0.1772], ["C", 0.1667, 0.8333, 0.1772], ["C", 0.0, 0.0, 0.1772], ["C", 0.1667, 0.3333, 0.1772], ["C", 0.3333, 0.6667, 0.1772], ["C", 0.3333, 0.1667, 0.1772], ["C", 0.5, 0.5, 0.1772], ["C", 0.6667, 0.8333, 0.1772], ["C", 0.5, 1.0, 0.1772], ["C", 0.6667, 0.3333, 0.1772], ["C", 0.8333, 0.6667, 0.1772], ["C", 0.8333, 0.1667, 0.1772], ["Si", 1.0, 0.5, 0.2182], ["Si", 0.1667, 0.8333, 0.2182], ["Si", 0.0, 0.0, 0.2182], ["Si", 0.1667, 0.3333, 0.2182], ["Si", 0.3333, 0.6667, 0.2182], ["Si", 0.3333, 0.1667, 0.2182], ["Si", 0.5, 0.5, 0.2182], ["Si", 0.6667, 0.8333, 0.2182], ["Si", 0.5, 1.0, 0.2182], ["Si", 0.6667, 0.3333, 0.2182], ["Si", 0.8333, 0.6667, 0.2182], ["Si", 0.8333, 0.1667, 0.2182], ["C", 0.1667, 0.6667, 0.2319], ["C", 0.3333, 0.0, 0.2319], ["C", 0.1667, 0.1667, 0.2319], ["C", 0.3333, 0.5, 0.2319], ["C", 0.5, 0.8333, 0.2319], ["C", 0.5, 0.3333, 0.2319], ["C", 0.6667, 0.6667, 0.2319], ["C", 0.8333, 0.0, 0.2319], ["C", 0.6667, 0.1667, 0.2319], ["C", 0.8333, 0.5, 0.2319], ["C", 0.0, 0.8333, 0.2319], ["C", 0.0, 0.3333, 0.2319], ["H", 0.1667, 0.6667, 0.2551], ["H", 0.3333, 0.0, 0.2551], ["H", 0.1667, 0.1667, 0.2551], ["H", 0.3333, 0.5, 0.2551], ["H", 0.5, 0.8333, 0.2551], ["H", 0.5, 0.3333, 0.2551], ["H", 0.6667, 0.6667, 0.2551], ["H", 0.8333, 0.0, 0.2551], ["H", 0.6667, 0.1667, 0.2551], ["H", 0.8333, 0.5, 0.2551], ["H", 0.0, 0.8333, 0.2551], ["H", 0.0, 0.3333, 0.2551], ["O", 0.7164, 0.2305, 0.7973], ["O", 0.7129, 0.643, 0.9065], ["Hf", 0.0723, 0.4492, 0.7257], ["O", 0.4438, 0.6649, 0.8531], ["Hf", 0.3641, 0.3873, 0.9333], ["O", 0.3509, 0.1806, 0.7355], ["O", 0.545, 0.0886, 0.8971], ["Hf", 0.6608, 0.4144, 0.7891], ["O", 0.9901, 0.4767, 0.631], ["O", 0.9805, 0.1792, 0.8192], ["La", 0.1961, 0.7064, 0.9252], ["O", 0.6332, 0.5816, 0.7962], ["O", 0.2591, 0.3019, 0.8534], ["O", 0.8132, 0.695, 0.688], ["Hf", 0.9126, 0.3468, 0.8153], ["O", 0.2739, 0.8443, 0.6864], ["O", 0.1981, 0.3642, 0.7319], ["O", 0.4227, 0.9886, 0.7438], ["O", 0.9304, 0.9104, 0.9195], ["Hf", 0.5949, 0.0188, 0.7749], ["Hf", 0.9572, 0.9564, 0.7666], ["O", 0.6578, 0.3903, 0.6934], ["O", 0.6464, 0.8891, 0.9073], ["O", 0.1205, 0.4515, 0.9071], ["Hf", 0.3752, 0.3803, 0.7466], ["O", 0.3229, 0.4625, 0.7843], ["Hf", 0.2484, 0.6084, 0.7845], ["O", 0.669, 0.8346, 0.967], ["O", 0.168, 0.5111, 0.6832], ["Hf", 0.6, 0.9377, 0.6552], ["O", 0.1067, 0.8806, 0.7655], ["O", 0.8259, 0.6528, 0.9651], ["O", 0.4207, 0.158, 0.6813], ["O", 0.6952, 0.1705, 0.7424], ["Hf", 0.6146, 0.7198, 0.7699], ["O", 0.6894, 0.9867, 0.8499], ["O", 0.3204, 0.6748, 0.963], ["Hf", 0.5894, 0.7118, 0.8843], ["O", 0.9264, 0.8438, 0.8079], ["O", 0.8468, 0.5636, 0.7653], ["Hf", 0.4043, 0.8251, 0.715], ["O", 0.1617, 0.8575, 0.9636], ["O", 0.1994, 0.3677, 0.6305], ["O", 0.9375, 0.0829, 0.7396], ["Hf", 0.9738, 0.3333, 0.9355], ["O", 0.6054, 0.8884, 0.7397], ["Hf", 0.7383, 0.1347, 0.8813], ["O", 0.0161, 0.9849, 0.8606], ["O", 0.3494, 0.6776, 0.6289], ["Hf", 0.5151, 0.3502, 0.6591], ["O", 0.4798, 0.7519, 0.6806], ["La", 0.3906, 0.8795, 0.841], ["O", 0.5834, 0.0357, 0.6927], ["Hf", 0.219, 0.1096, 0.8719], ["O", 0.9904, 0.0117, 0.967], ["O", 0.1576, 0.9173, 0.9022], ["O", 0.1648, 0.3378, 0.9613], ["Hf", 0.5604, 0.1876, 0.9343], ["O", 0.2594, 0.659, 0.7409], ["O", 0.5062, 0.0286, 0.9636], ["Hf", 0.8494, 0.9597, 0.8309], ["O", 0.2269, 0.1904, 0.9136], ["O", 0.8524, 0.2989, 0.8566], ["O", 0.4356, 0.0193, 0.798], ["Hf", 0.7614, 0.5176, 0.9319], ["O", 0.4268, 0.2832, 0.79], ["O", 0.4947, 0.5003, 0.6306], ["O", 0.1763, 0.7237, 0.8071], ["O", 0.9898, 0.0225, 0.629], ["Hf", 0.5434, 0.1999, 0.7179], ["O", 0.169, 0.8317, 0.6283], ["Hf", 0.9846, 0.7008, 0.7941], ["O", 0.7994, 0.987, 0.6777], ["O", 0.0717, 0.9257, 0.6734], ["O", 0.3285, 0.0475, 0.8507], ["O", 0.4022, 0.533, 0.9026], ["O", 0.3409, 0.1731, 0.6303], ["O", 0.5317, 0.3541, 0.921], ["O", 0.6079, 0.3796, 0.7462], ["Hf", 0.9233, 0.7878, 0.8876], ["O", 0.6794, 0.8309, 0.6302], ["Hf", 0.2051, 0.295, 0.8115], ["O", 0.9533, 0.5571, 0.7143], ["Hf", 0.8687, 0.8523, 0.6585], ["O", 0.8054, 0.7705, 0.7484], ["O", 0.779, 0.1268, 0.6292], ["Hf", 0.3484, 0.545, 0.6608], ["O", 0.759, 0.94, 0.7896], ["La", 0.0211, 0.643, 0.6669], ["O", 0.8902, 0.1498, 0.9101], ["O", 0.5264, 0.5798, 0.7378], ["Hf", 0.2669, 0.9893, 0.6587], ["Hf", 0.3085, 0.0654, 0.7726], ["O", 0.8548, 0.6945, 0.6303], ["O", 0.1566, 0.463, 0.827], ["Hf", 0.7992, 0.9709, 0.9384], ["Hf", 0.1395, 0.0083, 0.9394], ["O", 0.9155, 0.2763, 0.7028], ["O", 0.0411, 0.4469, 0.7732], ["O", 0.7781, 0.32, 0.9205], ["O", 0.6708, 0.3468, 0.9664], ["O", 0.8363, 0.1553, 0.9648], ["O", 0.1521, 0.1242, 0.7852], ["O", 0.2388, 0.6956, 0.8759], ["O", 0.9456, 0.6304, 0.9084], ["O", 0.3293, 0.1672, 0.9632], ["O", 0.9931, 0.4944, 0.9631], ["Hf", 0.7739, 0.5701, 0.7233], ["Hf", 0.7787, 0.0712, 0.7169], ["O", 0.4914, 0.4973, 0.9656], ["O", 0.7655, 0.7748, 0.8589], ["O", 0.8607, 0.5094, 0.8176], ["O", 0.4788, 0.9931, 0.6305], ["La", 0.986, 0.2579, 0.6562], ["Hf", 0.2474, 0.5176, 0.8684], ["O", 0.6566, 0.3462, 0.6301], ["O", 0.4079, 0.4251, 0.6833], ["O", 0.4652, 0.7789, 0.7892]]}, "structure_after_r2scan": {"lattice_angstrom": [[9.228, 5.328, 0.0], [-9.228, 5.328, 0.0], [0.0, 0.0, 46.148]], "sites_fractional": [["Si", 0.9982, 0.4942, 0.5953], ["Si", 0.1669, 0.8319, 0.5928], ["Si", 0.001, 0.0057, 0.5936], ["Si", 0.1759, 0.3397, 0.5943], ["Si", 0.3351, 0.6686, 0.5931], ["Si", 0.3359, 0.1685, 0.5943], ["Si", 0.5012, 0.5005, 0.5946], ["Si", 0.6699, 0.8308, 0.5935], ["Si", 0.4963, 0.9994, 0.5941], ["Si", 0.667, 0.3365, 0.5945], ["Si", 0.8393, 0.6708, 0.5946], ["Si", 0.8211, 0.1566, 0.5937], ["C", 0.1649, 0.6632, 0.5805], ["C", 0.3328, 0.0005, 0.5802], ["C", 0.1705, 0.1704, 0.5809], ["C", 0.3375, 0.5035, 0.5798], ["C", 0.5032, 0.8357, 0.5806], ["C", 0.5004, 0.3348, 0.5805], ["C", 0.6688, 0.6648, 0.5809], ["C", 0.8318, 0.9983, 0.5795], ["C", 0.6625, 0.1674, 0.5805], ["C", 0.8356, 0.5015, 0.5812], ["C", 0.0023, 0.8374, 0.5802], ["C", 0.9981, 0.3268, 0.5822], ["Si", 0.1657, 0.6654, 0.5395], ["Si", 0.3335, 0.0004, 0.5393], ["Si", 0.1675, 0.1674, 0.5396], ["Si", 0.3342, 0.5003, 0.5392], ["Si", 0.5009, 0.834, 0.5394], ["Si", 0.4999, 0.3337, 0.5396], ["Si", 0.6669, 0.6659, 0.5396], ["Si", 0.8329, 0.9996, 0.5391], ["Si", 0.6656, 0.1668, 0.5395], ["Si", 0.8338, 0.5005, 0.5399], ["Si", 0.0002, 0.834, 0.5394], ["Si", 0.9995, 0.3316, 0.5401], ["C", 0.1667, 0.5, 0.5257], ["C", 0.3333, 0.8333, 0.5257], ["C", 0.1667, 1.0, 0.5257], ["C", 0.3333, 0.3333, 0.5257], ["C", 0.5, 0.6667, 0.5257], ["C", 0.5, 0.1667, 0.5257], ["C", 0.6667, 0.5, 0.5257], ["C", 0.8333, 0.8333, 0.5257], ["C", 0.6667, 1.0, 0.5257], ["C", 0.8333, 0.3333, 0.5257], ["C", 0.0, 0.6667, 0.5257], ["C", 0.0, 0.1667, 0.5257], ["Si", 0.1667, 0.5, 0.4847], ["Si", 0.3333, 0.8333, 0.4847], ["Si", 0.1667, 1.0, 0.4847], ["Si", 0.3333, 0.3333, 0.4847], ["Si", 0.5, 0.6667, 0.4847], ["Si", 0.5, 0.1667, 0.4847], ["Si", 0.6667, 0.5, 0.4847], ["Si", 0.8333, 0.8333, 0.4847], ["Si", 0.6667, 1.0, 0.4847], ["Si", 0.8333, 0.3333, 0.4847], ["Si", 0.0, 0.6667, 0.4847], ["Si", 0.0, 0.1667, 0.4847], ["C", 0.1667, 0.6667, 0.471], ["C", 0.3333, 0.0, 0.471], ["C", 0.1667, 0.1667, 0.471], ["C", 0.3333, 0.5, 0.471], ["C", 0.5, 0.8333, 0.471], ["C", 0.5, 0.3333, 0.471], ["C", 0.6667, 0.6667, 0.471], ["C", 0.8333, 0.0, 0.471], ["C", 0.6667, 0.1667, 0.471], ["C", 0.8333, 0.5, 0.471], ["C", 0.0, 0.8333, 0.471], ["C", 0.0, 0.3333, 0.471], ["Si", 0.1667, 0.6667, 0.4301], ["Si", 0.3333, 0.0, 0.4301], ["Si", 0.1667, 0.1667, 0.4301], ["Si", 0.3333, 0.5, 0.4301], ["Si", 0.5, 0.8333, 0.4301], ["Si", 0.5, 0.3333, 0.4301], ["Si", 0.6667, 0.6667, 0.4301], ["Si", 0.8333, 0.0, 0.4301], ["Si", 0.6667, 0.1667, 0.4301], ["Si", 0.8333, 0.5, 0.4301], ["Si", 0.0, 0.8333, 0.4301], ["Si", 0.0, 0.3333, 0.4301], ["C", 1.0, 0.5, 0.4166], ["C", 0.1667, 0.8333, 0.4166], ["C", 0.0, 0.0, 0.4166], ["C", 0.1667, 0.3333, 0.4166], ["C", 0.3333, 0.6667, 0.4166], ["C", 0.3333, 0.1667, 0.4166], ["C", 0.5, 0.5, 0.4166], ["C", 0.6667, 0.8333, 0.4166], ["C", 0.5, 1.0, 0.4166], ["C", 0.6667, 0.3333, 0.4166], ["C", 0.8333, 0.6667, 0.4166], ["C", 0.8333, 0.1667, 0.4166], ["Si", 1.0, 0.5, 0.3756], ["Si", 0.1667, 0.8333, 0.3756], ["Si", 0.0, 0.0, 0.3756], ["Si", 0.1667, 0.3333, 0.3756], ["Si", 0.3333, 0.6667, 0.3756], ["Si", 0.3333, 0.1667, 0.3756], ["Si", 0.5, 0.5, 0.3756], ["Si", 0.6667, 0.8333, 0.3756], ["Si", 0.5, 1.0, 0.3756], ["Si", 0.6667, 0.3333, 0.3756], ["Si", 0.8333, 0.6667, 0.3756], ["Si", 0.8333, 0.1667, 0.3756], ["C", 0.1667, 0.6667, 0.3619], ["C", 0.3333, 0.0, 0.3619], ["C", 0.1667, 0.1667, 0.3619], ["C", 0.3333, 0.5, 0.3619], ["C", 0.5, 0.8333, 0.3619], ["C", 0.5, 0.3333, 0.3619], ["C", 0.6667, 0.6667, 0.3619], ["C", 0.8333, 0.0, 0.3619], ["C", 0.6667, 0.1667, 0.3619], ["C", 0.8333, 0.5, 0.3619], ["C", 0.0, 0.8333, 0.3619], ["C", 0.0, 0.3333, 0.3619], ["H", 0.1667, 0.6667, 0.3387], ["H", 0.3333, 0.0, 0.3387], ["H", 0.1667, 0.1667, 0.3387], ["H", 0.3333, 0.5, 0.3387], ["H", 0.5, 0.8333, 0.3387], ["H", 0.5, 0.3333, 0.3387], ["H", 0.6667, 0.6667, 0.3387], ["H", 0.8333, 0.0, 0.3387], ["H", 0.6667, 0.1667, 0.3387], ["H", 0.8333, 0.5, 0.3387], ["H", 0.0, 0.8333, 0.3387], ["H", 0.0, 0.3333, 0.3387], ["Si", 0.9981, 0.4988, 0.9986], ["Si", 0.1652, 0.8346, 0.9993], ["Si", 0.997, 0.0007, 0.0021], ["Si", 0.1672, 0.3333, 0.9985], ["Si", 0.3314, 0.6672, 0.9975], ["Si", 0.3322, 0.1663, 0.9999], ["Si", 0.4991, 0.4994, 0.0003], ["Si", 0.6633, 0.8295, 0.0016], ["Si", 0.4997, 0.0015, 0.9985], ["Si", 0.6683, 0.3338, 0.0012], ["Si", 0.8312, 0.6637, 0.0001], ["Si", 0.8309, 0.1616, 0.0004], ["C", 0.1641, 0.6665, 0.0121], ["C", 0.3327, 0.9998, 0.0128], ["C", 0.1668, 0.168, 0.0135], ["C", 0.3316, 0.5002, 0.0126], ["C", 0.4971, 0.8336, 0.0127], ["C", 0.4993, 0.3318, 0.0134], ["C", 0.6655, 0.664, 0.014], ["C", 0.8306, 0.998, 0.0148], ["C", 0.6664, 0.1654, 0.0134], ["C", 0.8345, 0.4995, 0.0139], ["C", 0.9984, 0.8329, 0.0133], ["C", 0.9994, 0.3321, 0.0121], ["Si", 0.166, 0.6666, 0.0538], ["Si", 0.3333, 0.9998, 0.0542], ["Si", 0.1671, 0.1675, 0.0545], ["Si", 0.3327, 0.5001, 0.0539], ["Si", 0.4988, 0.8333, 0.054], ["Si", 0.4996, 0.3327, 0.0545], ["Si", 0.6663, 0.6658, 0.0547], ["Si", 0.8327, 0.9998, 0.0552], ["Si", 0.6665, 0.1659, 0.0544], ["Si", 0.834, 0.5, 0.0546], ["Si", 0.9996, 0.8328, 0.0545], ["Si", 0.0001, 0.3333, 0.054], ["C", 0.1667, 0.5, 0.0681], ["C", 0.3333, 0.8333, 0.0681], ["C", 0.1667, 1.0, 0.0681], ["C", 0.3333, 0.3333, 0.0681], ["C", 0.5, 0.6667, 0.0681], ["C", 0.5, 0.1667, 0.0681], ["C", 0.6667, 0.5, 0.0681], ["C", 0.8333, 0.8333, 0.0681], ["C", 0.6667, 1.0, 0.0681], ["C", 0.8333, 0.3333, 0.0681], ["C", 0.0, 0.6667, 0.0681], ["C", 0.0, 0.1667, 0.0681], ["Si", 0.1667, 0.5, 0.1091], ["Si", 0.3333, 0.8333, 0.1091], ["Si", 0.1667, 1.0, 0.1091], ["Si", 0.3333, 0.3333, 0.1091], ["Si", 0.5, 0.6667, 0.1091], ["Si", 0.5, 0.1667, 0.1091], ["Si", 0.6667, 0.5, 0.1091], ["Si", 0.8333, 0.8333, 0.1091], ["Si", 0.6667, 1.0, 0.1091], ["Si", 0.8333, 0.3333, 0.1091], ["Si", 0.0, 0.6667, 0.1091], ["Si", 0.0, 0.1667, 0.1091], ["C", 0.1667, 0.6667, 0.1228], ["C", 0.3333, 0.0, 0.1228], ["C", 0.1667, 0.1667, 0.1228], ["C", 0.3333, 0.5, 0.1228], ["C", 0.5, 0.8333, 0.1228], ["C", 0.5, 0.3333, 0.1228], ["C", 0.6667, 0.6667, 0.1228], ["C", 0.8333, 0.0, 0.1228], ["C", 0.6667, 0.1667, 0.1228], ["C", 0.8333, 0.5, 0.1228], ["C", 0.0, 0.8333, 0.1228], ["C", 0.0, 0.3333, 0.1228], ["Si", 0.1667, 0.6667, 0.1637], ["Si", 0.3333, 0.0, 0.1637], ["Si", 0.1667, 0.1667, 0.1637], ["Si", 0.3333, 0.5, 0.1637], ["Si", 0.5, 0.8333, 0.1637], ["Si", 0.5, 0.3333, 0.1637], ["Si", 0.6667, 0.6667, 0.1637], ["Si", 0.8333, 0.0, 0.1637], ["Si", 0.6667, 0.1667, 0.1637], ["Si", 0.8333, 0.5, 0.1637], ["Si", 0.0, 0.8333, 0.1637], ["Si", 0.0, 0.3333, 0.1637], ["C", 1.0, 0.5, 0.1772], ["C", 0.1667, 0.8333, 0.1772], ["C", 0.0, 0.0, 0.1772], ["C", 0.1667, 0.3333, 0.1772], ["C", 0.3333, 0.6667, 0.1772], ["C", 0.3333, 0.1667, 0.1772], ["C", 0.5, 0.5, 0.1772], ["C", 0.6667, 0.8333, 0.1772], ["C", 0.5, 1.0, 0.1772], ["C", 0.6667, 0.3333, 0.1772], ["C", 0.8333, 0.6667, 0.1772], ["C", 0.8333, 0.1667, 0.1772], ["Si", 1.0, 0.5, 0.2182], ["Si", 0.1667, 0.8333, 0.2182], ["Si", 0.0, 0.0, 0.2182], ["Si", 0.1667, 0.3333, 0.2182], ["Si", 0.3333, 0.6667, 0.2182], ["Si", 0.3333, 0.1667, 0.2182], ["Si", 0.5, 0.5, 0.2182], ["Si", 0.6667, 0.8333, 0.2182], ["Si", 0.5, 1.0, 0.2182], ["Si", 0.6667, 0.3333, 0.2182], ["Si", 0.8333, 0.6667, 0.2182], ["Si", 0.8333, 0.1667, 0.2182], ["C", 0.1667, 0.6667, 0.2319], ["C", 0.3333, 0.0, 0.2319], ["C", 0.1667, 0.1667, 0.2319], ["C", 0.3333, 0.5, 0.2319], ["C", 0.5, 0.8333, 0.2319], ["C", 0.5, 0.3333, 0.2319], ["C", 0.6667, 0.6667, 0.2319], ["C", 0.8333, 0.0, 0.2319], ["C", 0.6667, 0.1667, 0.2319], ["C", 0.8333, 0.5, 0.2319], ["C", 0.0, 0.8333, 0.2319], ["C", 0.0, 0.3333, 0.2319], ["H", 0.1667, 0.6667, 0.2551], ["H", 0.3333, 0.0, 0.2551], ["H", 0.1667, 0.1667, 0.2551], ["H", 0.3333, 0.5, 0.2551], ["H", 0.5, 0.8333, 0.2551], ["H", 0.5, 0.3333, 0.2551], ["H", 0.6667, 0.6667, 0.2551], ["H", 0.8333, 0.0, 0.2551], ["H", 0.6667, 0.1667, 0.2551], ["H", 0.8333, 0.5, 0.2551], ["H", 0.0, 0.8333, 0.2551], ["H", 0.0, 0.3333, 0.2551], ["O", 0.7491, 0.2185, 0.797], ["O", 0.7225, 0.6219, 0.9066], ["Hf", 0.0773, 0.4444, 0.7253], ["O", 0.4591, 0.6452, 0.8528], ["Hf", 0.3714, 0.3664, 0.9337], ["O", 0.3897, 0.2014, 0.7377], ["O", 0.564, 0.0877, 0.8941], ["Hf", 0.709, 0.4096, 0.7898], ["O", 0.9923, 0.476, 0.6306], ["O", 0.9738, 0.1409, 0.814], ["La", 0.2053, 0.698, 0.9241], ["O", 0.6604, 0.5679, 0.7961], ["O", 0.2884, 0.2931, 0.8516], ["O", 0.8391, 0.6991, 0.6888], ["Hf", 0.9528, 0.3229, 0.8123], ["O", 0.2861, 0.8394, 0.6857], ["O", 0.2023, 0.3549, 0.7274], ["O", 0.4357, 0.9888, 0.7422], ["O", 0.9315, 0.8923, 0.9204], ["Hf", 0.6208, 0.0034, 0.776], ["Hf", 0.9829, 0.9671, 0.7721], ["O", 0.6605, 0.3937, 0.6938], ["O", 0.6495, 0.8659, 0.9076], ["O", 0.1306, 0.4394, 0.9066], ["Hf", 0.3942, 0.3897, 0.7292], ["O", 0.3803, 0.4734, 0.7749], ["Hf", 0.2733, 0.5945, 0.7833], ["O", 0.6696, 0.8288, 0.9667], ["O", 0.1721, 0.5034, 0.6813], ["Hf", 0.6131, 0.9415, 0.6549], ["O", 0.1338, 0.8903, 0.7685], ["O", 0.8296, 0.6494, 0.965], ["O", 0.4356, 0.1566, 0.6819], ["O", 0.7115, 0.1502, 0.7431], ["Hf", 0.6306, 0.6991, 0.7702], ["O", 0.7031, 0.9882, 0.8509], ["O", 0.3218, 0.6683, 0.9627], ["Hf", 0.596, 0.6884, 0.8858], ["O", 0.9499, 0.8403, 0.811], ["O", 0.8877, 0.578, 0.7655], ["Hf", 0.4179, 0.8249, 0.715], ["O", 0.1646, 0.8501, 0.9632], ["O", 0.2016, 0.3638, 0.63], ["O", 0.9534, 0.0768, 0.7422], ["Hf", 0.991, 0.3257, 0.9364], ["O", 0.6164, 0.8725, 0.7388], ["Hf", 0.7682, 0.1486, 0.8802], ["O", 0.0162, 0.9817, 0.863], ["O", 0.3448, 0.6717, 0.6282], ["Hf", 0.5245, 0.3456, 0.6589], ["O", 0.4878, 0.7487, 0.6795], ["La", 0.409, 0.8699, 0.842], ["O", 0.6004, 0.0347, 0.6929], ["Hf", 0.2237, 0.0967, 0.8704], ["O", 0.9938, 0.0087, 0.9663], ["O", 0.1642, 0.9072, 0.9018], ["O", 0.1648, 0.33, 0.9617], ["Hf", 0.58, 0.1795, 0.9326], ["O", 0.2782, 0.6503, 0.7392], ["O", 0.5058, 0.0226, 0.9629], ["Hf", 0.8533, 0.9445, 0.8327], ["O", 0.2284, 0.1774, 0.9123], ["O", 0.9087, 0.3005, 0.8552], ["O", 0.4605, 0.0056, 0.7974], ["Hf", 0.7785, 0.5091, 0.9332], ["O", 0.4752, 0.2717, 0.7983], ["O", 0.4954, 0.4955, 0.6309], ["O", 0.2047, 0.7133, 0.8056], ["O", 0.9929, 0.0194, 0.6286], ["Hf", 0.5737, 0.2002, 0.7181], ["O", 0.1754, 0.8323, 0.628], ["Hf", 0.0148, 0.7022, 0.7961], ["O", 0.8118, 0.9833, 0.6772], ["O", 0.0866, 0.9297, 0.6723], ["O", 0.3059, 0.0107, 0.8465], ["O", 0.4066, 0.5083, 0.9016], ["O", 0.3473, 0.1707, 0.6304], ["O", 0.5375, 0.3356, 0.9208], ["O", 0.6634, 0.369, 0.7477], ["Hf", 0.9312, 0.7762, 0.8881], ["O", 0.6804, 0.8282, 0.6296], ["Hf", 0.321, 0.3211, 0.8073], ["O", 0.9651, 0.5491, 0.7132], ["Hf", 0.8819, 0.8513, 0.6584], ["O", 0.8359, 0.7783, 0.7517], ["O", 0.7838, 0.1263, 0.6291], ["Hf", 0.3535, 0.5479, 0.6592], ["O", 0.7605, 0.9139, 0.7906], ["La", 0.0326, 0.6439, 0.6669], ["O", 0.9001, 0.14, 0.9103], ["O", 0.5869, 0.5761, 0.7336], ["Hf", 0.2818, 0.9879, 0.6588], ["Hf", 0.3386, 0.0646, 0.7733], ["O", 0.8578, 0.6916, 0.63], ["O", 0.2033, 0.4516, 0.8218], ["Hf", 0.8022, 0.9598, 0.9382], ["Hf", 0.1417, 0.9985, 0.9391], ["O", 0.9228, 0.2643, 0.7035], ["O", 0.0625, 0.4321, 0.7712], ["O", 0.793, 0.3129, 0.9187], ["O", 0.6791, 0.338, 0.9657], ["O", 0.8344, 0.148, 0.9642], ["O", 0.198, 0.1435, 0.786], ["O", 0.2529, 0.678, 0.8741], ["O", 0.9599, 0.6226, 0.909], ["O", 0.3214, 0.1648, 0.9635], ["O", 0.9926, 0.4882, 0.962], ["Hf", 0.7928, 0.5796, 0.7255], ["Hf", 0.7966, 0.056, 0.7178], ["O", 0.4938, 0.4905, 0.9651], ["O", 0.771, 0.7564, 0.8598], ["O", 0.8968, 0.4989, 0.8161], ["O", 0.4842, 0.9893, 0.6304], ["La", 0.9916, 0.2568, 0.6563], ["Hf", 0.2606, 0.4979, 0.8671], ["O", 0.66, 0.3426, 0.6298], ["O", 0.4093, 0.4199, 0.6847], ["O", 0.4833, 0.7625, 0.7886]]}, "definitions": "The barrier for holes is the channel's valence edge less the insulator's, and that for electrons is the insulator's conduction edge less the channel's. By our own rule, the glass's valence edge passes over one filled level for every 20 anions, which in oxides usually puts it 0.2 to 0.7 eV under the highest, and with nitrogen can put it further. Its conduction edge passes over up to as many empty levels that are spread over fewer than ten atoms.", "run_times": ["r²SCAN and HSE06 on the channel's crystal (8 atoms): 8 s on 16 vCPUs (Intel Xeon).", "melt, quench and vibrations of the glass with PET-MAD, 6 runs (106 atoms): 1,339 to 1,938 s each on 4 vCPUs (AMD EPYC).", "r²SCAN relaxation of the glass in the DFT code, 6 runs (106 atoms): 173 to 441 s each on 16 vCPUs (AMD EPYC, Intel Xeon).", "levels of the glass in the DFT code, once with HSE06 and twice with dielectric-dependent PBE0, 6 runs (106 atoms): 516 to 2,639 s each on 16 vCPUs (AMD EPYC, Intel Xeon).", "melt and quench of the insulator on the channel with PET-MAD, 10 runs (286 atoms): 1,060 to 1,628 s each on 16 vCPUs (AMD EPYC, Intel Xeon).", "r²SCAN relaxation of the stack in the DFT code, 10 runs (382 atoms): 290 to 804 s each on 16 vCPUs (AMD EPYC, Intel Xeon)."]}